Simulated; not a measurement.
{"formula": "BiMgIO6", "space_group": "P312", "property": "relaxed structure and formation energy", "method": {"name": "r²SCAN", "program": "dft", "known_error": "On oxides and halides in our tests, it missed measured formation enthalpies by 0.07 eV per atom and volumes by 1% on average. Its competing phases and elements may have used any of our builds. Put on one zero, their energies agreed within 0.13 meV per atom in nine of ten, but about one magnetic run in fifty ended in another state."}, "notes": ["A learned potential took the relaxation's first steps, and DFT finished it. No distortion of lower symmetry was looked for, except any that an order of spins or orbitals brings, so the crystal may be unstable against one.", "The values with spin–orbit coupling rest on a further run, with no atom moved. All the others leave it out. In our tests on four compounds of Pb, formation energies lay 0.12 eV per atom below measured enthalpies on average without the coupling, and 0.03 below with it.", "The hull is built from a list of measured and predicted phases of these elements, in the same method. Most of those were relaxed by a learned potential and then loosely by DFT, which in a few left the potential's cell as it was.", "Without spin–orbit coupling, which lowers free atoms of Tl, Pb, Bi and Po, the cohesive energy is too high.", "With spin–orbit coupling a gap in r²SCAN is usually too narrow, so it needn't be nearer the real one than the gap without."], "structure": {"cell": {"a": 5.225, "c": 4.936}, "sites": [["Bi", "1a", 0, 0, 0], ["Mg", "1d", "1/3", "2/3", 0.5], ["I", "1f", "2/3", "1/3", 0.5], ["O", "6l", 0.3796, 0.0252, 0.7151]], "relaxed_in": "r²SCAN", "before_relaxation": {"source": "a calculated one from the Alexandria database", "space_group": "P312", "cell": {"a": 5.288, "c": 4.97}, "sites": [["Bi", "1a", 0, 0, 0], ["Mg", "1d", "1/3", "2/3", 0.5], ["I", "1f", "2/3", "1/3", 0.5], ["O", "6l", 0.3788, 0.0243, 0.7162]]}}, "values": {"formation_energy_eV_per_atom": -1.259, "energy_above_hull_meV_per_atom": 0, "cohesive_energy_eV_per_atom": 3.74, "band_gap_eV": 2.28, "gap_is_direct": false, "least_direct_gap_eV": 2.34, "density_g_per_cm3": 6.49, "volume_Å3_per_atom": 12.97, "magnetic_order": "none", "formation_energy_with_spin_orbit_eV_per_atom": -1.187, "band_gap_with_spin_orbit_eV": 1.79, "least_direct_gap_with_spin_orbit_eV": 1.83, "dimensions_of_bonding": 3, "is_polar": false, "nearest_neighbours_Å": {"I–O": 1.89, "Mg–O": 2.06, "Bi–O": 2.38}, "neighbours": {"Bi": "6 O at 2.38 Å [BiO₆ octahedron, angles 88 to 95°]", "Mg": "6 O at 2.06 Å [MgO₆ octahedron, angles 76 to 96°]", "I": "6 O at 1.89 Å [IO₆ octahedron, angles 85 to 93°]", "O": "1 I at 1.89 Å, 1 Mg at 2.06 Å and 1 Bi at 2.38 Å"}, "shortest_distances_of_other_pairs_Å": {"Bi–Mg": 3.9}, "lowest_mixture_of_other_formulas": [{"formula": "Mg5I2O12", "space_group": "P1", "share_of_atoms": 0.422, "formation_energy_eV_per_atom": -1.749, "structure_is_by_analogy": true}, {"formula": "BiO(IO3)", "space_group": "Pca2_1", "share_of_atoms": 0.4, "formation_energy_eV_per_atom": -0.788, "structure_is_from": "the Materials Project"}, {"formula": "BiO2", "space_group": "C2/c", "share_of_atoms": 0.133, "formation_energy_eV_per_atom": -1.1, "structure_is_from": "the Materials Project"}, {"formula": "O2", "space_group": "C2/m", "share_of_atoms": 0.044, "formation_energy_eV_per_atom": -0.028, "structure_is_from": "the Materials Project"}], "energy_above_that_mixture_meV_per_atom": -57}, "notes_on_the_results": {"notes": ["Through its 6 O, Bi shares corners with 6 Mg and 6 I. Through its 6 O, Mg shares edges with 3 I, and corners with 6 Bi. Through its 6 O, I shares edges with 3 Mg, and corners with 6 Bi.", "The formation energy is relative to rhombohedral Bi, hcp Mg, solid I₂ and O₂ molecules.", "Another structure of this formula, one built by analogy with a form of BiNiIO₆, in space group P-31c, lies 3 meV per atom below the crystal, which counts as a tie, and has nearly the same volume.", "The relaxed crystal is itself among the listed phases, one from Alexandria.", "No moments survive from a start with parallel spins.", "The band gap is indirect, from a point near k = (0.66, −0.33, 0.16) to a point near k = (0.66, −0.32, 0.24). At their nearest, the two edges' k-points lie 0.11 Å⁻¹ apart. The least direct gap lies at a point near k = (0.66, −0.33, 0.19). Here k is in the reciprocal axes of the conventional cell.", "Without spin–orbit coupling, a wide gap in r²SCAN of an oxide of Bi is typically within about 10% of the measured edge of absorption."]}, "run_times": {"relaxation_and_ground_state": ["The learned potential PET-MAD, first guess at the structure, which DFT may not use (9 atoms): 12 s on 4 vCPUs (Intel Xeon).", "r²SCAN single point, 3 runs (9 atoms): from 5 s (4×4×4 k-mesh) to 11 s (392 k-points) on 4 vCPUs, summing to 25 s.", "r²SCAN relaxation (9 atoms, 96 k-points, 5 steps): 12 s on 4 vCPUs (Intel Xeon).", "r²SCAN single point with band energies, 3 runs (9 atoms, 96 k-points): from 9 s (bands at 25 k-points) to 13 s (bands at 36 k-points) on 4 vCPUs (AMD EPYC), summing to 33 s.", "r²SCAN+SOC single point with band energies (9 atoms, 4×4×4 k-mesh, bands at 12 k-points): 12 s on 4 vCPUs (AMD EPYC).", "r²SCAN+SOC single point with band energies (9 atoms, 4×4×4 k-mesh, with a search for the band edges over many further k-points): 7 s on 16 vCPUs (AMD EPYC).", "Together these used 8.1 vCPU-minutes."]}}